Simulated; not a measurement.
{"formula": "C7H7ClN2", "space_group": "P-1", "property": "relaxed structure and formation energy", "method": {"name": "r²SCAN+rVV10", "program": "dft", "known_error": "On molecular and organic crystals with hydrogen in our tests, none with a Hubbard U, it put 14 formation energies 0.1 eV per atom below their measured enthalpies, and made volumes 5% too small, on average. Its competing phases and elements may have used any of our builds. Put on one zero, their energies agreed within 0.13 meV per atom in nine of ten, but about one magnetic run in fifty ended in another state."}, "notes": ["The hull is built from a list of measured and predicted phases of these elements, in the same method. Most of those were relaxed by a learned potential and then loosely by DFT, which in a few left the potential's cell as it was.", "The formation energy leaves out zero-point energy, which matters with so much hydrogen, and in our tests those of compounds rich in N–H bonds lay 0.06 to 0.19 eV per atom below their measured enthalpies.", "The cohesive energy is relative to free atoms, and not to free molecules.", "An organic compound can lie far above the hull and still keep, since its bonds change only over high barriers.", "The groups are judged by their atoms' distances, and leave out bonds to metals.", "A label such as C1 counts that element's sites, in the structure's order.", "The formation energy is relative to graphite, H₂ molecules, N₂ molecules and Cl₂ molecules.", "Our list of phases has no other structure of this formula, so none was compared.", "In a crystal of molecules, the gap in r²SCAN+rVV10 was typically 35 to 45% narrower than by G₀W₀ in our tests."], "values": {"formation_energy_eV_per_atom": -0.109, "energy_above_hull_meV_per_atom": 226, "cohesive_energy_eV_per_atom": 4.89, "band_gap_eV": 3.68, "gap_is_direct": false, "least_direct_gap_eV": 3.85, "density_g_per_cm3": 1.49, "volume_Å3_per_atom": 10.15, "magnetic_order": "none", "covalent_groups_of_non_metals_per_formula_unit": {"C7H7N2": 1}, "dimensions_of_bonding": 0, "is_polar": false, "nearest_neighbours_Å": {"H–N": 1.03, "C–H": 1.08, "C–N": 1.16, "C–C": 1.38, "H–Cl": 2.07}, "neighbours": {"C1": "2 C at 1.38 and 1.39 Å and 1 N at 1.46 Å", "C2, C3, C4 and C5": "1 H at 1.08 to 1.09 Å and 2 C at 1.38 to 1.40 Å (C–C–C 118 to 120°)", "C6": "3 C (2 at 1.40 and 1 at 1.42 Å)", "C7": "1 N at 1.16 Å and 1 C at 1.42 Å (N–C–C 177°)", "H1 and H7": "1 N at 1.05 Å, facing 1 Cl at 2.07 to 2.13 Å (N–H···Cl 162 to 173°)", "H2": "1 N at 1.03 Å, facing 1 Cl at 2.30 Å (N–H···Cl 163°)", "H3, H4, H5 and H6": "1 C at 1.08 to 1.09 Å", "N1": "3 H (1 at 1.03 and 2 at 1.05 Å) and 1 C at 1.46 Å", "N2": "1 C at 1.16 Å", "Cl": "1 H at 2.07 Å"}, "lowest_mixture_of_other_formulas": [{"formula": "C", "share_of_atoms": 0.412}, {"formula": "NH4Cl", "space_group": "P-43m", "share_of_atoms": 0.353, "formation_energy_eV_per_atom": -0.706, "structure_is_from": "the Materials Project"}, {"formula": "NH3", "space_group": "P2_13", "share_of_atoms": 0.235, "formation_energy_eV_per_atom": -0.365, "structure_is_from": "the Materials Project"}], "energy_above_that_mixture_meV_per_atom": 226}, "measured": ["The calculation began from the structure of COD 2218938 (Wen, Acta Crystallographica E, 2008, doi:10.1107/S1600536808020485).", "Measured: volume 10.85 Å³/atom (298 K, diffraction)."], "structure": {"cell": {"a": 4.579, "b": 5.917, "c": 13.069, "alpha": 94.09, "beta": 97.86, "gamma": 98.8}, "sites": [["C", "2i", 0.0497, 0.2619, 0.2008], ["C", "2i", 0.0618, 0.1238, 0.3688], ["C", "2i", 0.1116, 0.7171, 0.6028], ["C", "2i", 0.1193, 0.5737, 0.7732], ["C", "2i", 0.1419, 0.1109, 0.2701], ["C", "2i", 0.2006, 0.5656, 0.6739], ["C", "2i", 0.3746, 0.4015, 0.642], ["H", "2i", -0.0464, 0.2312, 0.0396], ["H", "2i", 0.2606, 0.1216, 0.0867], ["H", "2i", 0.1391, 0.0086, 0.4231], ["H", "2i", 0.1821, 0.7086, 0.527], ["H", "2i", 0.1849, 0.4531, 0.8273], ["H", "2i", 0.2767, -0.0145, 0.2477], ["H", "2i", 0.2675, 0.4094, 0.087], ["N", "2i", 0.1403, 0.2531, 0.0982], ["N", "2i", 0.4857, 0.7293, 0.3879], ["Cl", "2i", 0.4055, 0.7662, 0.075]], "relaxed_in": "r²SCAN+rVV10", "before_relaxation": {"source": "a measured one from the Crystallography Open Database", "space_group": "P-1", "cell": {"a": 4.663, "b": 6.074, "c": 13.212, "alpha": 93.37, "beta": 96.2, "gamma": 96.22}, "sites": [["C", "2i", 0.0572, 0.2649, 0.199], ["C", "2i", 0.0624, 0.1251, 0.3633], ["C", "2i", 0.1099, 0.7185, 0.6072], ["C", "2i", 0.1148, 0.5737, 0.7744], ["C", "2i", 0.1466, 0.1149, 0.2669], ["C", "2i", 0.1968, 0.568, 0.6763], ["C", "2i", 0.3747, 0.4038, 0.6436], ["H", "2i", 0.0747, 0.3643, 0.0622], ["H", "2i", 0.0816, 0.1259, 0.0641], ["H", "2i", 0.1229, 0.0248, 0.4094], ["H", "2i", 0.1675, 0.7135, 0.542], ["H", "2i", 0.1732, 0.4729, 0.8206], ["H", "2i", 0.2625, 0.0081, 0.2475], ["H", "2i", 0.3402, 0.277, 0.1008], ["N", "2i", 0.1472, 0.2573, 0.0965], ["N", "2i", 0.4856, 0.7233, 0.3856], ["Cl", "2i", 0.3816, 0.7592, 0.07]]}}, "notes_on_the_results": {"notes": ["DFT reaches this structure both by itself and after a learned potential has taken the relaxation's first steps. No distortion of lower symmetry was looked for, except any that an order of spins or orbitals brings, so the crystal may be unstable against one.", "Its volume ends 6% smaller than in the measured structure from which it began. The calculation leaves out thermal and zero-point expansion.", "The strongest bonds, judged by their lengths, form separate C₇H₇N₂ groups and single Cl atoms, and the shortest contact between those is H–Cl at 2.07 Å. Between atoms other than H it is N–Cl at 3.12 Å.", "No moments survive from a start with parallel spins.", "The band gap is indirect, from a point near k = (0.5, −0.14, 0.23) to the zone-boundary point k = (0, 0.5, 0). The least direct gap lies at a point near k = (0.51, −0.36, 0.34). Here k is in the reciprocal axes of the conventional cell."]}, "run_times": {"relaxation_and_ground_state": ["The learned potential PET-MAD, first guess at the structure, which DFT may not use (34 atoms): 27 s on 4 vCPUs (AMD EPYC).", "r²SCAN+rVV10 single point, 2 runs (34 atoms, 30 k-points, spin-polarised): 8 to 18 s each on 16 vCPUs (Intel Xeon).", "r²SCAN+rVV10 relaxation, 4 runs (34 atoms): from 7 s (30 k-points, 2 steps) to 21 s (30 k-points, 12 steps) on 16 vCPUs, summing to 56 s.", "r²SCAN+rVV10 single point with band energies, 3 runs (34 atoms, 30 k-points): from 12 s (bands at 30 k-points) to 16 s (bands at 128 k-points) on 16 vCPUs, summing to 41 s.", "Together these used 35 vCPU-minutes."]}}